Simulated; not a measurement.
{"formula": "Ti2PdC", "space_group": "P6_3/mmc", "property": "surface energy and work function", "of": {"face": "(0 0 0 1)", "terminations": ["Ti, with C at 1.20 Å beneath it as cut", "Pd, with Ti at 2.12 Å beneath it as cut"]}, "method": {"name": "r²SCAN on a slab", "program": "dft", "known_error": "In our r²SCAN tests, work functions were 0.2 eV too low on average and up to 0.7 (37 faces of 16 crystals), and five elements' mean surface energies within 21% of measurement; compounds' are untested."}, "notes": ["The surface stress is rough: in our test on one face of a metal, it went from 0.8 to 1.9 N/m with the mesh and the thickness.", "The cut breaks 38.0 Ti–Pd (2.74 Å) bonds per nm², for the two new faces together.", "The slab's two sides differ, so its energy and stress are their means, and any pair of numbers is in the order of the terminations.", "The slab is bare and stoichiometric. A learned potential (PET-OMat) chose its cut and starting positions, from which r²SCAN relaxed it, with its middle held. A reconstruction may have been missed, and no other thickness was tried."], "values": {"mean_surface_energy_J_per_m2": 1.76, "work_function_eV": [4.75, 4.04], "mean_tensile_surface_stress_averaged_over_directions_N_per_m": 1.0, "outer_atoms_move_out_from_slab_middle_A": [{"Ti": -0.03}, {"Pd": -0.13}]}, "structure": {"cell": {"a": 3.018, "c": 13.258}, "sites": [["Ti", "4f", "1/3", "2/3", 0.5901], ["Pd", "2c", "1/3", "2/3", 0.25], ["C", "2a", 0, 0, 0]], "relaxed_in": "r²SCAN", "starting_structure": "a calculated one, made by putting other elements into a structure from the Materials Project or the Crystallography Open Database and relaxing it with the learned potential PET-OMat", "slab": {"atoms": 8, "thickness_A": 13.3, "surface_cell": {"a": 3.02, "b": 3.02, "gamma": 120.0}}}, "ground_state": {"method": "r²SCAN", "program": "dft", "energy_above_hull_meV_per_atom": 46, "magnetic_order": "none"}, "run_times": {"this_property": ["The learned potential PET-OMat, first guess at the structure, which DFT may not use (8 atoms): 11 s on 4 vCPUs (AMD EPYC).", "The learned potential PET-OMat, screening and relaxations of candidate slabs, 3 runs (at most 112 atoms): from 65 s (1 face) to 4.0 min (13 faces) on 16 vCPUs (AMD EPYC), summing to 7.2 min.", "r²SCAN relaxation in a fixed cell (8 atoms, 144 k-points, cell with vacuum, 4 steps): 21 s on 4 vCPUs (Intel Xeon 6975P-C).", "r²SCAN relaxation in a fixed cell, 2 runs (36 k-points, cell with vacuum): 47 s (32 atoms, 4 steps) and 3.1 min (40 atoms, 5 steps) on 16 vCPUs (Intel Xeon).", "r²SCAN single point, 4 runs (8 atoms): from 13 s (324 k-points, cell with vacuum) to 2.9 min (1,872 k-points) on 4 vCPUs, summing to 5.5 min.", "r²SCAN single point, 2 runs (cell with vacuum): 62 s (32 atoms, 90 k-points) and 3.3 min (40 atoms, 72 k-points) on 16 vCPUs (Intel Xeon).", "Together these used 4.5 vCPU-hours.", "These runs were for 3 cuts of its faces together."]}}